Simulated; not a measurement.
{"film": "amorphous In–Ga–Zn oxide (In:Ga:Zn = 4:1:1)", "defect": "one added H", "method": "Plane-wave PAW DFT in VASP 6.6.1, with the potentials In_d, Ga_d_GW, Zn, O and H, at 450 eV, in a periodic amorphous cell of about 72 metal atoms, made self-consistent at the one k-point (¼, ¼, ¼). Each run begins with a rough one in PBEsol, which in a charged cell gives a BRMIX warning, as it starts from neutral atoms. Every run is a single point at a structure that r²SCAN relaxed in our DFT code, in a cell that a learned potential had quenched. A defect's structure is a minimum from a search about one site. It needn't be the lowest there, nor its charge the stable one. The cell has one defect for about 100 O, and a uniform background cancels any charge. Its O are matched to the perfect film's by the least movement, which also names any vacant site, and a distance from the defect is from the nearest of that site and its H. r²SCAN and LAK are meta-GGAs, and HSE06 is a screened hybrid. A shift is a core electron's binding energy, as XPS sees it, less its element's mean in the perfect cell. An initial-state shift has no hole, and is that of the depth of r²SCAN's 1s level, for the metals too. A shift with the hole comes from the cost in total energy of taking an electron from one atom's O 1s, In 3d, Ga 2p or Zn 2p shell and out of the cell, while the valence electrons relax, without spin, and the atoms and the other core electrons are held. That cost less the 1s level's depth is set against its mean over eight O, or two atoms of that metal, drawn at random from the perfect cell, and the difference is added to the initial-state shift. A defect's cell is aligned with the perfect one on the levels of the half of the atoms that lie furthest from the defect. The atoms described are any hydroxyl's O, the nearest metal to any H on metal and, where electrons are trapped, the nearby metal or pair of metals whose spheres gain most s electrons in r²SCAN. Beside an H, those must also match the metals that hold the electrons in our DFT code. If that leaves no O or no metal, the most changed one is added, which is that within 4 Å whose 1s level the defect moves most, up or down. In, Ga and Zn count as bonded to O within 2.65, 2.35 and 2.5 Å, and to H within 2.45, 2.2 and 2.25, and H to O within 1.3.", "film's_making": "The film is modelled by 7 cubic, periodic and stoichiometric cells of 174 atoms, with no surface and no hydrogen of their own. A learned potential cooled each from a melt, at 10 K/ps from 1,900 to 700 K, at no pressure. 1 more of this film's cells was dropped for beginning to crystallise. r²SCAN relaxed the cells to zero pressure, though a cube keeps a shear stress of about 1 GPa, and aged them: it put a vacancy (neutral, and +2) or a proton at each O, or a hydride beside each metal atom, relaxed, undid that and relaxed again, and kept any form that was over 0.04 eV lower with no O–O or metal–metal bond. A wider search can still find lower ones. A sputtered or ALD film isn't made so, and its structure may differ.", "known_errors": "An initial-state shift can have the wrong sign beside a defect: in our first 450 or so defects, r²SCAN's hole added 0.4 to 1.0 eV at a hydroxyl, and took 0.3 to 1.0 eV from a metal with trapped electrons, 0.2 ± 0.1 from a hydride's metal and 0.1 ± 0.2 from an O beside a vacancy. Beside a charged defect that was alone, with no free carriers, the shifts would be roughly 0.2 eV higher for each positive charge and lower for each negative one, which can be 100% of them, and that isn't added. The few drawn atoms leave the zero of the shifts with a hole unsure by about 0.04 eV, or 8% of a shift of 0.5 eV. In five defects' cells, a cutoff of 600 eV or four k-points moved r²SCAN's shifts by at most 0.01 eV, or 2% of their mean size. Between gases, such shifts were within about 5% of those of PySCF with all electrons, though each metal had only two or three gases. No larger cell was tried, and no second code has repeated a film.", "lab_check": "Against hydroxyls' measured O 1s shifts in eight crystalline hydroxides and oxyhydroxides, r²SCAN's were 14% (0.16 eV) off on average, mostly too small, which passes our bar of 25%. LAK's and HSE06's were 12% off. In amorphous InGaZnO₄, ZnGa₂O₄ and ZnAl₂O₄, seven separations of O 1s from a metal's line, less the same in that metal's own oxide, were 92% (0.23 eV) off in r²SCAN, which misses that bar, though the sources themselves scatter by 0.1 to 0.3 eV. The shifts of metal–metal bonds in GaSe and InSe had the right sign and were 33% too small, but are too few for a test. No shift at a vacancy or a hydride was checked.", "series": "XPS shifts: added H atoms in amorphous In–Ga–Zn oxide (In:Ga:Zn = 4:1:1)", "cell": {"name": "cell 4, site 168", "atoms_with_no_defect": "In48 Ga12 Zn12 O102", "side_Å": 13.05, "film's_density_g/cm³": 6.37}, "charge": "−1", "hydrogen_is": "H on metal", "atoms_within_4_Å_of_the_defect_or_described_below,_by_their_numbers_in_this_cell,_xyz_in_Å": "H 174: 0.00 0.00 0.00; In 2: 1.01 -0.88 1.15; In 0: 0.36 1.79 -1.68; O 163: -2.04 -1.24 0.93; O 168: 0.32 -0.16 -2.56; O 146: 1.80 1.90 -0.16; In 38: -0.96 -1.88 -1.97; O 100: -0.07 -0.16 2.89; O 85: 2.90 -1.06 0.13; O 169: 0.92 -2.62 -1.57; Zn 60: 3.19 0.69 -0.57; O 122: -2.79 1.82 -0.27; O 91: 1.06 -3.00 1.35; Zn 65: -1.72 -1.25 2.77; Ga 50: 1.85 -1.44 -2.67; Ga 49: -1.69 3.06 0.68; O 92: -0.46 3.48 -0.73; In 8: -0.16 1.88 3.07; In 24: -3.43 0.39 1.11; O 139: -2.78 -0.85 -2.33; O 153: -2.28 1.87 2.30; O 138: 2.51 -0.75 2.81; O 164: -0.08 3.46 1.80", "about_this_form": ["This form came from a search for H on metal, which usually isn't the lowest at this charge: in r²SCAN a hydroxyl beside a metal–metal bond is often lower.", "The film doesn't go back once this defect is undone, so its changes include a lasting rearrangement."], "atoms": [{"line": "O 1s of atom 146", "is": "the most changed O within 4 Å", "neighbours_(and_how_many_O_each_metal_has)": "Zn at 1.88 Å (4 O), Zn at 1.95 Å (5 O), In at 2.10 Å (5 O)", "from_the_defect_Å": 2.62, "in_the_perfect_film": "Zn at 1.96 Å (4 O), Zn at 2.06 Å (4 O), In at 2.15 Å (5 O), In at 2.31 Å (6 O)", "moved_from_there_Å": 0.57, "initial-state_shift_in_r²SCAN_eV": -0.47, "of_which_the_change_from_the_perfect_film_eV": -0.96, "shift_with_the_hole_eV": {"r²SCAN": -0.51, "LAK": -0.52, "HSE06": -0.56}}, {"line": "In 3d of atom 2", "is": "the nearest metal to an H on metal", "neighbours": "O at 2.13, 2.15, 2.17 and 2.24 Å; H at 1.77 Å; nearest metal In at 3.08 Å", "from_the_defect_Å": 1.77, "in_the_perfect_film": "O at 2.06, 2.07, 2.14, 2.31, 2.36 and 2.42 Å; nearest metal Zn at 2.83 Å", "moved_from_there_Å": 0.37, "initial-state_shift_in_r²SCAN_eV": -0.02, "of_which_the_change_from_the_perfect_film_eV": -0.17, "shift_with_the_hole_eV": {"r²SCAN": -0.2, "LAK": -0.19, "HSE06": -0.26}}], "other_atoms_within_4_Å": {"columns": "the atom (and its neighbours), its distance from the defect in Å, its initial-state shift in r²SCAN, and the change in that from the perfect film, in eV", "rows": ["In 0 (5 O) 2.48 -0.01 -0.23", "O 163 (In2Zn, was In3Zn) 2.56 -0.28 -0.70", "O 168 (In2GaZn) 2.58 0.18 -0.17", "In 38 (5 O, was 6 O) 2.89 -0.11 0.05", "O 100 (In3Zn) 2.89 0.17 0.00", "O 85 (In2Zn2, was In2GaZn) 3.09 -0.45 -0.39", "O 169 (In2Ga, was In3Ga) 3.19 -0.40 0.06", "Zn 60 (4 O) 3.31 -0.26 -0.62", "O 122 (In2Ga) 3.34 -0.01 -0.04", "O 91 (In3, was In3Zn) 3.46 -0.55 -0.37", "Zn 65 (4 O, was 5 O) 3.49 0.13 -0.39", "Ga 50 (5 O, was 6 O) 3.56 -0.03 0.11", "Ga 49 (5 O) 3.56 -0.15 -0.10", "O 92 (InGaZn2) 3.59 -0.47 -0.35", "In 8 (5 O) 3.60 0.03 0.05", "In 24 (6 O, was 5 O) 3.63 0.06 -0.57", "O 139 (In4) 3.72 -0.06 0.25", "O 153 (In2GaZn) 3.74 -0.07 -0.21", "O 138 (In3Zn, was In2Zn) 3.84 -0.28 0.17", "O 164 (In2GaZn) 3.90 0.18 -0.09"]}, "initial-state_shifts_in_r²SCAN_of_the_cell's_102_O": {"mean_change_from_the_perfect_film_of_the_13_within_4_Å_eV": -0.22, "greatest_eV": {"here": 0.73, "at_the_same_sites_in_the_perfect_film": 0.64}, "number_over_+0.8_eV": {"here": 0, "at_the_same_sites_in_the_perfect_film": 0}}, "rough_addition_to_the_shifts_beside_the_defect_if_it_were_alone,_with_no_background_or_free_carriers,_as_a_point_charge_in_the_film's_calculated_static_permittivity_eV": -0.18, "mean_seconds_for_one_hole_on_16_vCPUs,_with_the_last_two_starting_from_r²SCAN's_orbitals": {"the start in PBEsol": 288, "r²SCAN": 390, "LAK": 456, "HSE06": 2201}, "run_times": ["r²SCAN ground state, with core levels and field gradients, in VASP, 2 runs (174 to 175 atoms): 614 to 749 s each on 16 vCPUs (AMD EPYC, Intel Xeon).", "single points with a core hole in r²SCAN, then LAK, then HSE06, in VASP, 2 runs (175 atoms): 2,257 to 4,416 s each on 16 vCPUs (AMD EPYC).", "LAK ground state, with core levels and field gradients, in VASP (175 atoms): 615 s on 16 vCPUs (AMD EPYC).", "HSE06 ground state, with core levels and field gradients, in VASP (175 atoms): 2,711 s on 16 vCPUs (AMD EPYC)."]}